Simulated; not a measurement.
{"what": "Modifying a surface, as before an etch: O replaced by S, on bare wurtzite ZnO(10-10)", "coverage": "6 exchanges in the cell, which is 4.5 per nm², or 3/4 for each (1×1) cell of the unreconstructed face", "series": "The coverage changes, through 1, 2, 4, 6, 8 and 12 in the cell.", "method": "Plane-wave PAW DFT in our DFT code, with a smooth cutoff centred on 570 eV, a Γ-centred 2×2 mesh, a dipole correction, and Gaussian smearing of 0.02 eV, extrapolated to zero. Slabs and gases were relaxed in r²SCAN+rVV10. RPBE, rev-vdW-DF2 and HSE06 are single points on the r²SCAN+rVV10 structures and lattice, and of those only rev-vdW-DF2 has dispersion. The cell keeps the untreated lattice, so a modified layer can be strained. Energies have no zero-point, thermal or spin–orbit terms, and none is a barrier. Each slab's energy had a search for lower electronic states, spin-polarised ones included (a lighter one in HSE06). Each gas is the lowest of a few shapes, in each functional's own lowest spin, which needn't be the measured ground state.", "starting_surface": "Zn₆₄O₆₄, over 134.1 Å². The slab was cut from the bulk crystal, with 4 bilayers, of which the lowest 2 are held. Its back is bare and relaxed.", "search": "Basin hopping with short anneals, on the learned potentials PET-MAD-XS and PET-MAD-S (1.6), which have no spin, tried 10,036 structures, with the added atoms on the surface, in its bonds and beneath it. The lowest structures at a lower coverage (repeated at other sites) were also tried here, first on a learned potential. The surface's own atoms could move, but none was added or lost beyond the exchange, which fixes only the net composition. A structure didn't count if a molecule had come off, if two like added atoms had bonded, if one lay among the held atoms, or if it stood over 6 Å above the starting top. DFT calculated 16 of them and relaxed 9, with PET-MAD-S choosing the optimiser's steps. The lowest in this cell needn't be the real surface's form, nor one that it can reach.", "known_errors": "This surface's values haven't been checked against measurements. On elemental metals, r²SCAN+rVV10 overbound 14 measured adatoms by a mean 12% of their bonds (0.41 eV), and RPBE erred by 5%. Against nine measured enthalpies of reactions among main-group gases, the bare electronic energies were off by a mean 2% (0.16 eV) in r²SCAN+rVV10, 8% in RPBE, 5% in rev-vdW-DF2 and 2% in HSE06. Against four of tungsten's fluorides, which also lack spin–orbit coupling, r²SCAN+rVV10 overbound by a mean 7% (0.9 eV). Removal energies haven't been checked against measurements, and aren't etch rates. They can jump by several eV between coverages, with how well the hole heals. Of about 1,600 whose remaining atoms another calculation also reached, a fifth were over 10% lower with the rest in its lowest known form. RPBE's removal energies can be far below the others'. In one test each on Si, TiN and HfO₂, relaxing the slabs in RPBE at its own volume raised them by 1, 5 and 19% (up to 0.65 eV), which closed under a fifth of that difference. A second search, twice as hard and from another seed, ended over 0.05 eV a cell above or below the first in 3 of 78 plain overlayers, and in 33 of 76 rebuilt layers. Those 33 differed by a median 3% of the mean reaction energy (0.04 eV), and four by over 10%. On the same structures and one k-point, VASP differed from our DFT code by a mean 0.7% in both 173 reaction energies (0.01 eV) and 100 removal energies (0.03 eV).", "lowest_structure_in_r²SCAN+rVV10": "The added atoms lie on the surface, and break none of its back bonds.", "reaction_energies_eV (negative is downhill)": [{"reaction": "O(surface) + H₂S(g) → S(surface) + H₂O(g)", "mean_from_the_starting_surface": {"r²SCAN+rVV10": -1.05, "RPBE": -0.94, "rev-vdW-DF2": -1.0, "HSE06": -1.07}, "methods_on_its_sign": "they agree", "mean_from_4_to_6_in_the_cell": {"r²SCAN+rVV10": -0.73, "RPBE": -0.63, "rev-vdW-DF2": -0.71, "HSE06": -0.76}}, {"reaction": "O(surface) + 1/2 S₂(g) → S(surface) + 1/2 O₂(g)", "mean_from_the_starting_surface": {"r²SCAN+rVV10": 0.62, "RPBE": 0.66, "rev-vdW-DF2": 0.66, "HSE06": 0.61}, "methods_on_its_sign": "they agree"}], "the_modified_layer": {"about": "All in r²SCAN+rVV10, as means over each group. For the surface's own atoms, two numbers are the values before and after the modification. Bonds are judged by distance. A back bond joins two of the starting surface's atoms, other than H and terminal groups, and counts as broken once it's 25% longer or another atom has gone into it. ICOHP (more negative for a stronger covalent bond, and not a bond energy) and the bond order ICOBI come from our DFT code's own, still provisional projection, and compare only between bonds of the same elements. Bader's charges are left out where their basins are in doubt. Löwdin's depend on the projection, and show only trends.", "added_atoms": [{"atoms": "3 S, bonded to 3 Zn", "height_over_those_Å": 1.3, "Bader_charge_e": -0.9, "Löwdin_charge_e": -0.99, "S–Zn": {"length_Å": 2.253, "range_Å": [2.2, 2.31], "ICOHP_eV": -2.47, "ICOBI": 0.41}}, {"atoms": "3 S, bonded to 3 Zn", "height_over_those_Å": 1.3, "Bader_charge_e": -0.9, "Löwdin_charge_e": -0.99, "S–Zn": {"length_Å": 2.25, "range_Å": [2.2, 2.3], "ICOHP_eV": -2.5, "ICOBI": 0.42}}], "lowest_and_highest_added_atom_over_the_starting_top_Å": [0.66, 0.72], "mean_distance_to_the_nearest_like_added_atom_Å": {"S": 3.36}, "the_surface's_atoms": [{"atoms": "10 Zn, bonded to 1 S of the added atoms", "rise_Å": 0.07, "Bader_charge_e": [1.26, 1.14], "change_of_Löwdin_charge_e": -0.07, "back_bonds_an_atom": {"before": 3.4, "kept": 2.4, "lost_in_the_exchange": 1.0}, "kept_back_bonds": {"to": "O", "length_Å": [1.943, 1.941], "ICOHP_eV": [-2.08, -2.04], "ICOBI": [0.264, 0.251]}}, {"atoms": "4 Zn, bonded to 2 S of the added atoms", "rise_Å": 0.04, "Bader_charge_e": [1.29, 1.08], "change_of_Löwdin_charge_e": -0.13, "back_bonds_an_atom": {"before": 4.0, "kept": 2.0, "lost_in_the_exchange": 2.0}, "kept_back_bonds": {"to": "O", "length_Å": [2.009, 1.999], "ICOHP_eV": [-1.75, -1.79], "ICOBI": [0.209, 0.217]}}], "broken_back_bonds_in_the_cell": 0}, "levels_eV": {"about": "The edges are the highest filled and lowest empty levels on the mesh, from the vacuum over the top face. The whole slab's are often states of its untreated back. They are a thin slab's, which may be surface states, and aren't the bulk's ionisation energy or electron affinity.", "edges": {"r²SCAN+rVV10": {"before": {"whole_slab": [-5.91, -4.65]}, "after": {"whole_slab": [-5.7, -5.25]}}, "HSE06": {"before": {"whole_slab": [-6.7, -4.17]}, "after": {"whole_slab": [-6.19, -4.82]}}}, "rise_of_the_vacuum_level_over_the_held_atoms'_potential": {"r²SCAN+rVV10": 0.69, "RPBE": 0.68, "rev-vdW-DF2": 0.57, "HSE06": 0.74}}, "other_structures": {"others_that_r²SCAN+rVV10_relaxed_to_within_0.01_to_0.2_eV_a_cell": 1, "some_with_other_sites_or_bonds (which needn't be the next lowest)": [{"r²SCAN+rVV10_energy_above_this_one_eV_a_cell": 0.25, "added_atoms": "5 S bonded to 3 Zn; 1 S bonded to 4 Zn, with at least one of those over 0.6 Å above it. Broken bonds of the surface's own: 0."}]}, "structure": {"about": "Relaxed in r²SCAN+rVV10, in Cartesian Å, and without its 64 deepest atoms.", "cell": [[12.903, 0.0, 0.0], [0.0, 10.392, 0.0], [0.0, 0.0, 29.0]], "added": ["S 1.47 9.76 12.04", "S 8.20 9.76 12.04", "S 8.20 4.63 12.03", "S 1.48 4.63 12.03", "S 4.84 4.53 11.99", "S 4.84 9.82 11.97"], "others": ["Zn 1.60 7.75 11.15", "Zn 8.08 7.75 11.15", "O 11.29 4.46 11.14", "Zn 4.84 2.49 11.14", "O 11.29 9.70 11.14", "Zn 8.08 2.62 11.14", "Zn 1.60 2.62 11.14", "Zn 4.84 7.79 11.12", "Zn 11.29 2.64 10.93", "Zn 11.29 7.88 10.92", "Zn 6.50 5.10 10.55", "Zn 3.18 5.10 10.55", "Zn 3.14 10.29 10.54", "Zn 6.54 10.29 10.54", "Zn 0.01 10.32 10.42", "Zn 9.67 10.32 10.42", "Zn 9.69 5.12 10.42", "Zn 12.89 5.12 10.42", "O 6.46 7.08 10.34", "O 3.22 7.08 10.34", "O 3.19 1.88 10.34", "O 6.49 1.88 10.34", "O 0.03 1.89 10.29", "O 9.65 1.89 10.29", "O 9.67 7.09 10.28", "O 0.01 7.09 10.28", "O 6.45 4.53 8.62", "O 3.23 4.53 8.62", "O 3.23 9.73 8.62", "O 6.45 9.72 8.62", "O 0.03 9.72 8.51", "O 9.65 9.72 8.51", "O 9.65 4.52 8.50", "O 0.03 4.52 8.50", "Zn 3.23 7.76 8.48", "Zn 6.45 7.75 8.48", "Zn 3.23 2.56 8.48", "Zn 6.45 2.56 8.48", "Zn 0.02 2.56 8.42", "Zn 9.66 2.56 8.42", "Zn 9.66 7.76 8.42", "Zn 0.02 7.76 8.42", "Zn 4.84 10.34 7.66", "Zn 4.84 5.15 7.66", "Zn 11.29 10.35 7.64", "Zn 11.29 5.15 7.64", "Zn 1.65 5.16 7.63", "Zn 8.03 5.16 7.63", "Zn 1.65 10.36 7.63", "Zn 8.03 10.36 7.63", "O 4.84 1.93 7.56", "O 4.84 7.12 7.56", "O 11.29 1.93 7.55", "O 11.29 7.12 7.55", "O 1.64 7.12 7.55", "O 8.04 7.12 7.55", "O 1.64 1.93 7.54", "O 8.04 1.93 7.54"]}, "run_times": ["r²SCAN+rVV10 relaxation of the starting surface in our DFT code, with other functionals' single points (128 atoms): 846 s on 16 vCPUs (AMD EPYC).", "r²SCAN+rVV10 relaxations of a gas in our DFT code, with other functionals' single points, 4 runs (2 to 3 atoms): 143 to 800 s each on 8 vCPUs (AMD EPYC).", "relaxations with the treatment undone, on the learned potential PET-MAD-S (1.6): 208 s on 16 vCPUs (Intel Xeon).", "HSE06 single points in our DFT code, from r²SCAN+rVV10's states, 2 runs (128 atoms): 46 to 55 s each on one H200.", "basin hopping on the learned potentials PET-MAD-XS and PET-MAD-S (1.6), 2 runs (128 atoms): 1,083 to 1,934 s each on 16 vCPUs (AMD EPYC).", "r²SCAN+rVV10 relaxations of a coverage's candidates in our DFT code, with other functionals' single points (128 atoms): 3,271 s on 16 vCPUs (AMD EPYC).", "relaxations with a learned potential, and not DFT, 2 runs (128 atoms): 1 s each on one shared H100."]}